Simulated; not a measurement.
{"material": "MgAu", "space_group": "Pm-3m (221)", "method": "Plane-wave PAW DFT in our DFT code, on a perfect, fully ordered crystal, which may really be disordered, or stable only at another pressure or temperature. The main method, r²SCAN, relaxed it at 0 K within its space group, and searched its primitive cell for a lower electronic or magnetic state. Its Fermi surface is in r²SCAN, PBEsol, LAK (the meta-GGA of Lebeda, Aschebrock and Kümmel), HSE06 and r²SCAN with spin–orbit coupling, all from that structure and any moments, with no further search. Spin–orbit coupling is left out unless it's named. The interpolated bands were cut into sheets at a row of energies, for a thermal mean at 295 K, and Chambers's formula was summed over the electrons' semiclassical orbits on them, without magnetic breakdown. Except in any section on phonons, the scattering isn't calculated. Every state is assumed to have either the same mean free path λ or the same relaxation time, whose size then cancels from the weak-field Hall coefficient.", "definitions": "The Hall tensor R is that of E = (R B) × J, and is negative for electrons. Its mean is a third of its trace. The Hall density is 1/|eR|, from that mean, and counts the carriers only for a single round pocket. ρλ is the resistivity times an equal path, and its mean is that of the mean conductivity. The Hall mobility is the size of the mean R over the mean resistivity, so in an anisotropic metal it mixes directions. It's left out where the anisotropy is extreme, or puts it above the mobility for every choice of axes. The ballistic conductance is per area of the named plane. x lies along a, y in the plane of a and b, and z at right angles to both.", "tests": "Our tests, as shares of a Hall tensor's largest component (or of 0.5e-10 m³/C, if that is more), for assumed scattering: in the main method, finer meshes and sheets moved about 4,000 metals' tensors at 0 K by a median 0.3%, about one in 100 by over 10%, and the worst by 56%. Our own sum over the triangles stands in for the orbits where the usual sheets failed, where ρλ differs over tenfold between directions, or where the tensors at 0 and 295 K lie very far apart. In PBEsol, VASP with BoltzTraP2 repeated 131 cells of up to 8 atoms within a median 2.5% for equal paths and 5% for equal times, though a tenth were over about 20% off, and the worst 73%. The finer settings moved the mean transverse magnetoresistance at 100 T nm by a median 0.3% of itself and up to 20%, where it's over 0.001%. HSE06's k-mesh is twice as coarse as the others', and neither it nor the phonons' meshes were tested.", "lab_check": "Our Hall coefficients missed their lab check, which was fixed beforehand for equal paths. In 15 nonmagnetic compounds at room temperature, two of them silicides and none an aluminide, the main method's differed from the measured ones by a median 59%, with one sign wrong, and 5 of 14 elements' signs were wrong too. For equal times the compounds' differed by 57%, with no sign wrong. With the phonons' own scattering they differed by 39%, with no sign wrong, in the 14 that gave a value. Most of the measurements are of films or were read off figures, and three doubtful ones were left out. Other studies of three of our worst misses, which we looked for only afterwards, differ from those used by up to tenfold and lie nearer to ours, so these figures may overstate our errors up to twofold.", "series": ["The Au–Mg system: Hall coefficients", "Crystals in Pm-3m with 1 Au and 1 X in the primitive cell: Hall coefficients", "Crystals in Pm-3m with 1 Mg and 1 X in the primitive cell: Hall coefficients"], "with_the_phonons'_scattering": {"method": "The linearised Boltzmann equation was solved at 295 K, at each functional's own 0 K lattice and without spin–orbit coupling, with harmonic phonons and their couplings from density-functional perturbation theory. It leaves out thermal expansion, anharmonicity, defects and all other scattering. The mean free path is ρλ over the resistivity, averaged over three axes.", "by_method": {"r²SCAN": {"Hall_coefficient_1e-10_m3_C": -0.412, "resistivity_uohm_cm": 5.74, "mean_free_path_nm": 15.3, "Hall_mobility_cm2_V_s": 7.2, "cell_lengths_A": [3.271, 3.271, 3.271]}, "PBEsol": {"Hall_coefficient_1e-10_m3_C": -0.315, "resistivity_uohm_cm": 5.58, "mean_free_path_nm": 15.6, "Hall_mobility_cm2_V_s": 5.6, "cell_lengths_A": [3.258, 3.258, 3.258]}, "RPBE": {"Hall_coefficient_1e-10_m3_C": -0.658, "resistivity_uohm_cm": 6.1, "mean_free_path_nm": 14.9, "Hall_mobility_cm2_V_s": 11.0, "cell_lengths_A": [3.342, 3.342, 3.342]}}, "the_resistivity's_lab_check": "This method missed its lab check. At room temperature the main method differed from the measured phonon-limited resistivities of 10 compounds by a factor of 1.6 on average (7 too low). Studies of one compound can differ by 70%. It differed from 16 less certain values, most of which include defects' resistance, by a factor of 1.9 on average (15 too low)."}, "Hall_coefficient_at_295_K_for_assumed_scattering_1e-10_m3_C": {"r²SCAN": {"equal_mean_free_paths": -0.37, "equal_relaxation_times": -0.591}, "PBEsol": {"equal_mean_free_paths": -0.376, "equal_relaxation_times": -0.595}, "LAK": {"equal_mean_free_paths": -0.387, "equal_relaxation_times": -0.616}, "HSE06": {"equal_mean_free_paths": -0.247, "equal_relaxation_times": -0.437}, "r²SCAN with spin–orbit coupling": {"equal_mean_free_paths": -0.27, "equal_relaxation_times": -0.486}}, "its_mean_for_equal_paths": {"sign": "All 5 methods with a value have it negative, though they share that assumption.", "range_across_methods_1e-10_m3_C": 0.14, "as_percent_of_their_mean_size": 42.0}, "from_that_mean": {"r²SCAN": {"sign": "as of electrons", "Hall_density_1e22_per_cm3": 16.9, "Hall_density_per_atom": 2.95, "Hall_mobility_for_each_nm_of_path_cm2_V_s": 0.421}, "PBEsol": {"sign": "as of electrons", "Hall_density_1e22_per_cm3": 16.6, "Hall_density_per_atom": 2.9, "Hall_mobility_for_each_nm_of_path_cm2_V_s": 0.43}, "LAK": {"sign": "as of electrons", "Hall_density_1e22_per_cm3": 16.1, "Hall_density_per_atom": 2.82, "Hall_mobility_for_each_nm_of_path_cm2_V_s": 0.441}, "HSE06": {"sign": "as of electrons", "Hall_density_1e22_per_cm3": 25.3, "Hall_density_per_atom": 4.42, "Hall_mobility_for_each_nm_of_path_cm2_V_s": 0.279}, "r²SCAN with spin–orbit coupling": {"sign": "as of electrons", "Hall_density_1e22_per_cm3": 23.1, "Hall_density_per_atom": 4.04, "Hall_mobility_for_each_nm_of_path_cm2_V_s": 0.301}}, "by_band_in_r²SCAN_for_equal_paths": {"about": "The bands near the Fermi level, upwards in energy, but for those with next to no part. Two that a screw axis sticks together on a face of the zone count as one.", "bands": [{"percent_of_the_conductivity": 5.5, "part_of_the_mean_Hall_coefficient_1e-10_m3_C": 0.325}, {"percent_of_the_conductivity": 87.0, "part_of_the_mean_Hall_coefficient_1e-10_m3_C": 0.005}, {"percent_of_the_conductivity": 7.4, "part_of_the_mean_Hall_coefficient_1e-10_m3_C": -0.701}]}, "magnetoresistance": {"about": "The rise of the resistivity in a field, in % and to no finer than 0.001, for equal paths. It depends only on the field times the path. A mean is over fields and currents along x, y and z. These values have no lab check.", "transverse_mean": {"r²SCAN": {"100 T nm": 0.55, "1000 T nm": 19.0}, "PBEsol": {"100 T nm": 0.55, "1000 T nm": 19.0}, "LAK": {"100 T nm": 0.53, "1000 T nm": 19.0}, "HSE06": {"100 T nm": 0.62, "1000 T nm": 19.0}, "r²SCAN with spin–orbit coupling": {"100 T nm": 0.54, "1000 T nm": 19.0}}, "longitudinal_mean": {"r²SCAN": {"100 T nm": 0.16, "1000 T nm": 5.6}, "PBEsol": {"100 T nm": 0.17, "1000 T nm": 5.6}, "LAK": {"100 T nm": 0.16, "1000 T nm": 5.7}, "HSE06": {"100 T nm": 0.17, "1000 T nm": 5.9}, "r²SCAN with spin–orbit coupling": {"100 T nm": 0.13, "1000 T nm": 5.1}}}, "Fermi_surface": {"r²SCAN": {"rho_lambda_1e-16_ohm_m2": 8.79, "mean_speed_1e5_m_s": 14.5, "ballistic_conductance_1e15_S_m2": {"(001)": 0.818, "(110)": 0.852, "(111)": 0.897}}, "PBEsol": {"rho_lambda_1e-16_ohm_m2": 8.76, "mean_speed_1e5_m_s": 13.8, "ballistic_conductance_1e15_S_m2": {"(001)": 0.824, "(110)": 0.854, "(111)": 0.899}}, "LAK": {"rho_lambda_1e-16_ohm_m2": 8.78, "mean_speed_1e5_m_s": 14.8, "ballistic_conductance_1e15_S_m2": {"(001)": 0.821, "(110)": 0.852, "(111)": 0.896}}, "HSE06": {"rho_lambda_1e-16_ohm_m2": 8.83, "mean_speed_1e5_m_s": 15.8, "ballistic_conductance_1e15_S_m2": {"(001)": 0.817, "(110)": 0.846, "(111)": 0.891}}, "r²SCAN with spin–orbit coupling": {"rho_lambda_1e-16_ohm_m2": 8.98, "mean_speed_1e5_m_s": 14.1, "ballistic_conductance_1e15_S_m2": {"(001)": 0.799, "(110)": 0.834, "(111)": 0.878}}}, "at_0_K": {"Hall_coefficient_1e-10_m3_C": {"r²SCAN": {"equal_mean_free_paths": -0.37, "equal_relaxation_times": -0.592}}, "largest_change_of_a_component_with_finer_meshes_and_sheets_in_r²SCAN": {"equal_mean_free_paths": {"1e-10_m3_C": 0.0, "percent_of_the_largest_component": 0.1}, "equal_relaxation_times": {"1e-10_m3_C": 0.0, "percent_of_the_largest_component": 0.0}}}, "second_code": {"method": "VASP 6.6.1's PBEsol bands on the same structure, interpolated by BoltzTraP2 and summed at 295 K by our own code. That interpolation converges slowly where bands cross, so its values on a coarser mesh are given too.", "Hall_coefficient_1e-10_m3_C_from_4060_distinct_k_points": {"equal_mean_free_paths": -0.374, "equal_relaxation_times": -0.592}, "Hall_coefficient_1e-10_m3_C_from_1771_distinct_k_points": {"equal_mean_free_paths": -0.371, "equal_relaxation_times": -0.578}, "largest_difference_from_dft's_PBEsol_as_percent_of_its_largest_component": {"equal_mean_free_paths": 0.7, "equal_relaxation_times": 0.5}}, "copper_calculated_likewise": {"Hall_coefficient_at_295_K_1e-10_m3_C": {"with_the_phonons'_scattering": {"r²SCAN": -0.399, "PBEsol": -0.389, "RPBE": -0.477}, "equal_mean_free_paths": {"r²SCAN": -0.357, "PBEsol": -0.358, "LAK": -0.35, "HSE06": -0.375}, "equal_relaxation_times": {"r²SCAN": -0.452, "PBEsol": -0.453, "LAK": -0.444, "HSE06": -0.472}}, "transverse_magnetoresistance_at_100_T_nm_percent": {"r²SCAN": 0.027, "PBEsol": 0.027, "LAK": 0.027, "HSE06": 0.028}}, "structure_in_r²SCAN": {"conventional_cell": {"lengths_A": [3.2705, 3.2705, 3.2705], "angles_deg": [90.0, 90.0, 90.0]}, "primitive_vectors_A": [[3.2705, 0.0, 0.0], [0.0, 3.2705, 0.0], [0.0, 0.0, 3.2705]], "fractional_sites": [["Mg", 0.0, 0.0, 0.0], ["Au", 0.5, 0.5, 0.5]]}, "run_times": ["r²SCAN relaxation of the crystal, with a search for lower electronic states, in our DFT code (2 atoms): 19 s on 32 vCPUs (AMD EPYC 9755).", "r²SCAN Fermi sheets at 295 K, with their orbits in a magnetic field, in our DFT code (2 atoms): 67 s on 16 vCPUs (Intel Xeon).", "r²SCAN Fermi sheets at 0 K, with their orbits in a magnetic field, in our DFT code, 2 runs (2 atoms): 7 to 29 s each on 16 vCPUs (AMD EPYC, Intel Xeon).", "PBEsol Fermi sheets at 295 K, with their orbits in a magnetic field, in our DFT code (2 atoms): 20 s on 16 vCPUs (AMD EPYC).", "LAK Fermi sheets at 295 K, with their orbits in a magnetic field, in our DFT code (2 atoms): 20 s on 16 vCPUs (AMD EPYC 9R45).", "HSE06 Fermi sheets at 295 K, with their orbits in a magnetic field, in our DFT code (2 atoms): 50 s on 16 vCPUs (Intel Xeon).", "r²SCAN with spin–orbit coupling Fermi sheets at 295 K, with their orbits in a magnetic field, in our DFT code (2 atoms): 96 s on 16 vCPUs (Intel Xeon).", "r²SCAN phonons and their Hall coefficient, in our DFT code (2 atoms): 197 s on 32 vCPUs (AMD EPYC).", "PBEsol relaxation of the crystal, with a search for lower electronic states, in our DFT code (2 atoms): 25 s on 32 vCPUs (Intel Xeon).", "PBEsol phonons and their Hall coefficient, in our DFT code (2 atoms): 240 s on 32 vCPUs (Intel Xeon).", "RPBE relaxation of the crystal, with a search for lower electronic states, in our DFT code (2 atoms): 10 s on 32 vCPUs (AMD EPYC).", "RPBE phonons and their Hall coefficient, in our DFT code (2 atoms): 62 s on 32 vCPUs (AMD EPYC)."]}